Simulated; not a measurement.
{"material": "amorphous SiO₂/largely crystalline HfO₂ with an oxide layer of 50% Ca and 50% Mg", "family": "dipole layers between amorphous silica and largely crystalline hafnia", "design": {"dopant": "Mg", "codopant": "Ca", "share": 50}, "added_cations_1e14_per_cm2": {"Ca": 3.63, "Mg": 3.63}, "method": "Learned potentials made this structure. NEP89 quenched the two films, and PET-MAD relaxed them, and then, with every mass set to 25 u, melted the middle of the stack at 5000 K, held it at 3200 K for 4.5 ps, cooled it to 1400 K in 9 ps and then to 100 K, and relaxed it. r²SCAN at 500 eV (PAW, Γ point, dipole correction) then relaxed it for up to 12 steps, towards 0.12 eV/Å. Atoms tagged 0 stayed where the potentials put them, and those tagged 2 moved as one body. The undoped stacks' and crystalline oxides' values were calculated beforehand in the DFT code, with the same PAW files. A threshold shift is the vacuum step of a blank, which is the same stack with a layer of HfO₂, less this stack's.", "check_against_measurements": "This method missed its check: for six elements, differences between mean shifts were 0.32 V off, where 0.25 was allowed and predicting no change gives 0.44. That supports a large change's direction, and not its size. The other quantities are unchecked. No measured shift was compared for Ca.", "limits": "There is no silicon channel, gate metal or fixed charge, and the layer was put at the interface by hand. The potentials have no explicit long-range electrostatics. PET-MAD's energies favour large dipoles more than r²SCAN's do, so it probably exaggerates differences between layers. The slab's free faces can set its gap. The melt's height is fixed by an assumed volume for each oxide, which the added thickness mostly repeats.", "note": "This is one small glass. Its step scatters from glass to glass by 0.6 to 1.2 V, depending on the layer, so only the mean of many is a prediction. A state's shares are as the DFT code divides it among the atoms, and another division would give other shares.", "zero_of_the_shifts": "The blank only adds HfO₂ to HfO₂, which should shift nothing, yet its vacuum step lies 0.26 ± 0.05 V from that of the stack with no layer, for an unknown cause. So the zero of these shifts is unsure by about that much, and those from the blank were mostly more negative than the measured ones.", "threshold_shift_of_all_cells_V": {"mean": -0.598, "standard_error": 0.076, "cells": 128, "mean_from_the_stack_with_no_layer": -0.333}, "r2SCAN": {"vacuum_step_hafnia_less_silica_eV": -1.383, "slab_gap_eV": 4.127, "highest_filled_state_shares": {"O": 0.94, "Si": 0.04, "Hf": 0.0, "Mg": 0.0, "Ca": 0.02}, "lowest_empty_state_shares": {"O": 0.55, "Si": 0.08, "Hf": 0.06, "Mg": 0.12, "Ca": 0.19}, "threshold_shift_V": 0.0, "largest_force_left_eV_per_angstrom": 0.064, "dopants": {"Ca": {"effective_coordination_number": 4.19, "oxygen_bond_angstrom": 2.308, "share_of_its_oxygens_on_Si": 0.69, "share_of_its_oxygens_on_Hf": 0.44}, "Mg": {"effective_coordination_number": 4.27, "oxygen_bond_angstrom": 2.016, "share_of_its_oxygens_on_Si": 0.77, "share_of_its_oxygens_on_Hf": 0.38}}, "Si_O_Si_bridges": 40, "oxygens_on_one_Si": 16, "O_O_bonds": 0}, "structure_from_the_learned_potentials": {"cell_angstrom": [10.5, 10.5, 28.0], "elements": "O O O O O O O O Si O Si O O O Si O Si O O Si O Si O O Si Si Si O O O Si O O O Si O Si O O O Si O O O O O O O O Si Si Si Si O Si O O O O Si O O Si O Si O Si O O O Si Si Hf O O Hf Hf O O O O Hf O O O O O Hf O Hf O O O O Hf O O Hf O Hf O Hf O O O O O O Hf O O O O Hf Hf Hf O Hf O O Hf O O O Hf O Hf O O O Hf Hf O O Hf O Hf O O O Hf O Hf O Mg Mg O Ca Mg O O O O O O Ca Mg Ca O Ca", "tags": "0010101011011011001010000001111001010101011010001010001011110011101010112121222212122121111211212112121222112222121121221121221221221121111212111111111111111111", "positions_angstrom": [[5.346, 7.885, 5.479], [6.791, 5.822, 5.88], [9.165, 9.776, 9.937], [0.037, 2.566, 6.695], [5.074, 5.762, 11.3], [3.437, 4.273, 8.114], [7.575, 6.756, 11.673], [1.665, 0.792, 5.727], [8.022, 9.511, 15.869], [6.939, 0.524, 10.449], [1.586, 2.216, 6.489], [7.088, 4.934, 9.759], [1.378, 9.276, 10.71], [2.336, 8.826, 7.226], [7.624, 10.066, 9.32], [1.695, 3.012, 9.986], [7.77, 0.373, 6.328], [4.191, 5.452, 5.856], [7.126, 4.375, 12.38], [1.474, 7.513, 7.702], [5.578, 1.914, 12.177], [8.383, 5.905, 6.149], [7.542, 0.557, 7.924], [5.347, 9.317, 7.676], [9.937, 8.491, 5.939], [5.214, 8.133, 8.79], [2.143, 9.734, 5.865], [0.424, 4.695, 15.38], [3.738, 5.274, 13.558], [3.978, 8.363, 9.783], [10.289, 9.572, 11.185], [5.153, 6.782, 7.875], [8.458, 3.424, 8.015], [10.316, 0.234, 12.315], [2.932, 2.97, 8.929], [3.022, 2.493, 12.204], [5.375, 6.476, 6.278], [4.314, 0.169, 11.267], [8.534, 5.994, 7.775], [8.378, 8.93, 14.438], [9.028, 3.075, 6.517], [8.702, 2.859, 13.958], [9.719, 4.971, 9.9], [8.937, 9.77, 6.029], [2.476, 4.955, 11.324], [9.098, 7.178, 5.403], [3.725, 9.862, 5.424], [1.899, 6.135, 6.922], [9.831, 8.288, 12.113], [8.52, 4.809, 8.885], [3.63, 5.834, 12.062], [2.922, 4.879, 6.683], [5.168, 9.394, 6.047], [10.449, 7.977, 7.394], [5.947, 0.327, 11.685], [0.84, 8.941, 5.16], [6.721, 8.636, 9.446], [0.255, 7.368, 15.082], [6.331, 9.691, 12.717], [9.913, 5.959, 15.264], [6.382, 10.398, 5.614], [2.355, 1.893, 7.876], [2.489, 8.098, 10.421], [4.201, 2.434, 9.809], [7.804, 4.197, 13.84], [8.192, 1.866, 5.82], [4.166, 1.806, 11.284], [2.261, 3.598, 5.892], [1.737, 7.208, 9.281], [8.988, 4.465, 5.665], [1.81, 3.49, 11.529], [6.706, 5.494, 11.233], [3.908, 2.481, 22.414], [9.345, 6.1, 16.823], [2.619, 4.234, 22.784], [5.24, 7.592, 17.11], [1.243, 4.233, 21.314], [0.121, 9.484, 21.018], [7.9, 5.976, 20.824], [7.895, 9.478, 20.823], [6.724, 2.601, 17.309], [3.905, 9.481, 22.415], [4.451, 7.686, 15.317], [5.374, 5.982, 21.017], [5.059, 7.731, 22.836], [4.176, 2.765, 17.043], [2.647, 9.482, 20.832], [5.435, 4.27, 17.672], [1.492, 9.47, 17.185], [0.242, 4.153, 17.394], [4.024, 4.25, 19.127], [7.865, 7.73, 22.776], [6.776, 0.617, 19.049], [6.596, 5.949, 17.274], [1.242, 7.734, 21.316], [9.292, 7.732, 18.847], [2.614, 0.732, 22.786], [2.954, 9.589, 18.669], [1.474, 7.777, 19.184], [3.911, 5.981, 22.412], [9.305, 0.664, 18.707], [6.494, 4.233, 21.309], [4.062, 5.722, 17.053], [10.305, 7.734, 22.84], [5.061, 4.232, 22.837], [2.617, 7.734, 22.788], [1.435, 2.486, 17.179], [1.422, 6.075, 17.307], [9.153, 9.481, 22.407], [2.65, 5.985, 20.831], [0.123, 2.484, 21.018], [5.369, 9.484, 21.019], [1.465, 4.227, 19.12], [9.155, 2.482, 22.408], [5.31, 0.988, 17.053], [0.237, 0.769, 17.129], [5.057, 0.733, 22.839], [2.834, 2.505, 18.702], [7.864, 0.734, 22.772], [10.304, 0.732, 22.836], [0.284, 7.799, 17.497], [4.518, 9.593, 17.17], [7.866, 4.235, 22.785], [6.753, 7.762, 19.214], [6.486, 0.733, 21.307], [7.897, 2.49, 20.824], [8.008, 9.434, 18.743], [0.126, 5.984, 21.023], [10.308, 4.231, 22.838], [4.03, 0.873, 18.76], [1.24, 0.733, 21.314], [9.155, 5.98, 22.41], [9.402, 2.522, 16.962], [9.228, 4.29, 18.765], [6.489, 7.733, 21.306], [3.946, 7.702, 18.72], [2.847, 5.972, 18.763], [1.535, 0.738, 19.11], [9.37, 9.435, 16.864], [2.649, 2.479, 20.832], [8.031, 6.035, 18.679], [5.371, 2.484, 21.019], [8.17, 2.404, 18.723], [6.764, 4.267, 19.232], [10.271, 9.396, 14.001], [7.82, 8.369, 12.627], [0.099, 0.603, 15.106], [2.677, 6.223, 15.268], [10.315, 1.887, 13.455], [6.664, 3.922, 14.962], [2.906, 7.343, 11.838], [7.332, 0.464, 15.962], [8.782, 5.572, 14.116], [7.063, 8.654, 16.872], [4.778, 1.078, 15.143], [4.698, 3.107, 14.13], [7.874, 2.323, 15.656], [4.615, 9.59, 14.296], [0.553, 3.446, 12.464], [9.87, 5.884, 11.768]]}, "structure_after_r2SCAN": {"cell_angstrom": [10.5, 10.5, 28.0], "elements": "O O O O O O O O Si O Si O O O Si O Si O O Si O Si O O Si Si Si O O O Si O O O Si O Si O O O Si O O O O O O O O Si Si Si Si O Si O O O O Si O O Si O Si O Si O O O Si Si Hf O O Hf Hf O O O O Hf O O O O O Hf O Hf O O O O Hf O O Hf O Hf O Hf O O O O O O Hf O O O O Hf Hf Hf O Hf O O Hf O O O Hf O Hf O O O Hf Hf O O Hf O Hf O O O Hf O Hf O Mg Mg O Ca Mg O O O O O O Ca Mg Ca O Ca", "tags": "0010101011011011001010000001111001010101011010001010001011110011101010112121222212122121111211212112121222112222121121221121221221221121111212111111111111111111", "positions_angstrom": [[5.346, 7.885, 5.479], [6.791, 5.822, 5.88], [9.154, 9.824, 9.839], [0.037, 2.566, 6.695], [5.076, 6.036, 11.13], [3.437, 4.273, 8.114], [7.648, 6.838, 11.512], [1.665, 0.792, 5.727], [8.012, 9.688, 15.627], [6.906, 0.539, 10.4], [1.586, 2.216, 6.489], [7.072, 4.954, 9.707], [1.396, 9.411, 10.589], [2.336, 8.826, 7.226], [7.601, 10.074, 9.287], [1.697, 3.043, 9.976], [7.77, 0.373, 6.328], [4.191, 5.452, 5.856], [6.9, 4.556, 12.34], [1.474, 7.513, 7.702], [5.624, 2.007, 12.108], [8.383, 5.905, 6.149], [7.542, 0.557, 7.924], [5.347, 9.317, 7.676], [9.937, 8.491, 5.939], [5.214, 8.133, 8.79], [2.143, 9.734, 5.865], [0.39, 4.902, 15.129], [3.773, 5.391, 13.412], [3.962, 8.441, 9.743], [10.3, 9.693, 11.054], [5.153, 6.782, 7.875], [8.458, 3.424, 8.015], [10.314, 0.396, 12.132], [2.932, 2.97, 8.929], [3.046, 2.64, 12.196], [5.375, 6.476, 6.278], [4.267, 0.245, 11.377], [8.534, 5.994, 7.775], [8.417, 9.096, 14.222], [9.028, 3.075, 6.517], [8.628, 3.075, 13.752], [9.722, 4.949, 9.892], [8.937, 9.77, 6.029], [2.553, 5.056, 11.168], [9.098, 7.178, 5.403], [3.725, 9.862, 5.424], [1.899, 6.135, 6.922], [9.878, 8.417, 11.996], [8.52, 4.809, 8.885], [3.655, 5.974, 11.932], [2.922, 4.879, 6.683], [5.168, 9.394, 6.047], [10.449, 7.977, 7.394], [5.949, 0.403, 11.665], [0.84, 8.941, 5.16], [6.716, 8.635, 9.442], [0.247, 7.556, 14.835], [6.317, 9.738, 12.66], [9.881, 6.166, 15.041], [6.382, 10.398, 5.614], [2.355, 1.893, 7.876], [2.473, 8.202, 10.365], [4.201, 2.43, 9.795], [7.708, 4.404, 13.726], [8.192, 1.866, 5.82], [4.173, 1.893, 11.304], [2.261, 3.598, 5.892], [1.716, 7.242, 9.288], [8.988, 4.465, 5.665], [1.846, 3.626, 11.474], [6.683, 5.63, 11.122], [3.913, 2.677, 22.132], [9.33, 6.316, 16.59], [2.624, 4.43, 22.502], [5.205, 7.777, 16.814], [1.248, 4.429, 21.032], [0.125, 9.68, 20.735], [7.905, 6.172, 20.541], [7.9, 9.674, 20.54], [6.72, 2.743, 17.089], [3.91, 9.677, 22.132], [4.34, 7.903, 15.057], [5.378, 6.178, 20.734], [5.064, 7.927, 22.553], [4.195, 2.964, 16.679], [2.652, 9.678, 20.549], [5.476, 4.458, 17.342], [1.496, 9.655, 16.902], [0.237, 4.343, 17.14], [4.044, 4.421, 18.808], [7.87, 7.926, 22.493], [6.769, 0.787, 18.793], [6.592, 6.16, 16.992], [1.247, 7.93, 21.034], [9.289, 7.931, 18.603], [2.619, 0.928, 22.503], [2.952, 9.766, 18.395], [1.482, 7.993, 18.909], [3.915, 6.177, 22.13], [9.303, 0.86, 18.452], [6.499, 4.429, 21.027], [4.054, 5.901, 16.753], [10.31, 7.93, 22.557], [5.066, 4.428, 22.554], [2.622, 7.93, 22.505], [1.447, 2.69, 16.889], [1.408, 6.267, 17.056], [9.158, 9.677, 22.124], [2.655, 6.181, 20.548], [0.128, 2.68, 20.736], [5.374, 9.68, 20.737], [1.471, 4.413, 18.843], [9.16, 2.679, 22.125], [5.308, 1.14, 16.779], [0.247, 0.964, 16.902], [5.061, 0.929, 22.556], [2.855, 2.71, 18.401], [7.868, 0.93, 22.489], [10.308, 0.928, 22.553], [0.276, 7.998, 17.258], [4.515, 9.758, 16.961], [7.871, 4.431, 22.502], [6.748, 7.955, 18.94], [6.491, 0.929, 21.024], [7.902, 2.686, 20.541], [7.986, 9.624, 18.476], [0.131, 6.18, 20.74], [10.313, 4.427, 22.555], [4.024, 1.084, 18.47], [1.245, 0.929, 21.032], [9.16, 6.176, 22.127], [9.41, 2.711, 16.716], [9.229, 4.491, 18.498], [6.494, 7.929, 21.023], [3.941, 7.867, 18.445], [2.863, 6.14, 18.479], [1.532, 0.935, 18.816], [9.358, 9.627, 16.627], [2.653, 2.675, 20.55], [8.018, 6.244, 18.408], [5.376, 2.68, 20.736], [8.178, 2.599, 18.469], [6.762, 4.475, 18.938], [10.285, 9.559, 13.824], [7.83, 8.456, 12.478], [0.095, 0.793, 14.877], [2.624, 6.42, 15.015], [10.252, 2.067, 13.266], [6.621, 4.118, 14.902], [2.861, 7.462, 11.801], [7.336, 0.643, 15.733], [8.702, 5.774, 13.945], [7.042, 8.82, 16.596], [4.749, 1.148, 14.893], [4.599, 3.259, 14.13], [7.88, 2.48, 15.449], [4.376, 9.741, 13.942], [0.586, 3.653, 12.404], [9.917, 6.039, 11.65]]}, "run_times": ["melt and quench of 2 cells with the learned potential PET-MAD, 64 runs (160 atoms): 2,110 to 10,808 s each on 4 vCPUs (AMD EPYC, Intel Xeon).", "r²SCAN relaxation, 128 runs (160 atoms): 82 to 822 s each on 16 vCPUs (AMD EPYC, Intel Xeon).", "HSE06 single point, 4 runs (160 atoms): 378 to 899 s each on 16 vCPUs (AMD EPYC, Intel Xeon)."]}